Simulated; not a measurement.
{"step": "Al(CH3O)I2* → AlI2* + CH3O*", "face": "D0₂₃-ZrAl₃(110)", "about": "Part of a network of reactions for the thermal atomic layer deposition of ZrAl3 on itself. The slab was cut from the crystal at rev-vdW-DF2's lattice (a = 4.007, c = 17.296 Å), and is 8.6 Å thick, with its lowest 57% of atoms held and Al outermost. In rev-vdW-DF2 it had the lowest surface energy of 26 endings of 5 low-index faces that aren't polar, each in its smallest cell, at chemical potentials midway between those of the film's equilibria with its two neighbouring solids. In rev-vdW-DF2's tests of this slab with Cl, CO and an adatom, a finer k-mesh than the energies' moved an energy of adsorption by up to 0.03 eV (1.9%), a wider cell (where the site was the same) by 0.01 eV (0.7%), and more held layers by 0.05 eV (3.6%), where the percentages are of those energies' mean size. The film is taken to be this form of the crystal, though it may grow in another, or be amorphous.", "method": "Plane-wave PAW DFT in our DFT code. rev-vdW-DF2 made the structures and vibrations, from starts that learned potentials proposed, and r²SCAN+rVV10, optB88-vdW and RPBE are single points on those structures. optB88-vdW is close kin to rev-vdW-DF2, so their agreement shows little, and RPBE has no dispersion, so it binds large fragments too weakly. A star marks what is adsorbed. Each fragment is alone in its cell on a clean face, where a film that grows is crowded and rough. Energies are electronic, with no zero-point energy unless they say so. The slab is Al66Zr18, with its lowest 48 atoms held, in a cell of 1.47 nm² by 25 Å, with a dipole correction. Its k-mesh is 2×2 shifted for structures and 3×3 shifted for energies, which are extrapolated from a Gaussian smearing of 0.2 eV. Each energy had a search for lower electronic states. rev-vdW-DF2's also tested for a magnet, and the other methods have spin only where it found one. Wavenumbers are with the slab held still, so by the reduced mass the stretch of a bond to one of its atoms is too low, by up to about half where that atom is much the lighter. Reactants and products are each at their lowest found, and apart, from runs that aren't among those timed here. Free molecules and solids were relaxed in rev-vdW-DF2 too, in cells and meshes of their own, and each method has one cutoff for them and the slab. Atoms count as bonded within 1.22 times the sum of their covalent radii plus 0.1 Å, and hollows of different stacking aren't told apart.", "search": "The learned potential PET-MAD began 18 scans and 40 guesses with the bonds half made, and refined the lowest, which it also tried at 24 other places. Another learned potential climbed from 32 copies of the lowest tops. DFT tried 3 of the lowest paths, and a lower one may exist. Moves between sites and conformers are taken to be faster than the step. One calculator jumped between all these structures, which is the likely cause of any warning on its trajectory's energy.", "known_errors": ["Against 15 barriers of small molecules on Ru, Rh, Ir and NiAl, derived from measurements (three are those of functionals that match molecular beams, one of them RPBE), the mean absolute error was 0.41 eV (46% of the mean size) in rev-vdW-DF2, 0.50 (55%) in r²SCAN+rVV10, 0.35 (39%) in optB88-vdW and 0.16 (18%) in RPBE. On average rev-vdW-DF2 put the 7 from the gas 0.56 eV (77%) too low, the 5 splittings on the surface 0.29 eV (31%) too low and the 3 recombinations 0.28 eV (22%) too high. In rev-vdW-DF2, 29 differences between them of over 0.2 eV (0.87 on average) were 58% off, and 86% had the right sign. So rev-vdW-DF2 missed our pass mark (0.2 eV and 25%, with differences under 50% off and 85% right in sign). RPBE met it. Trends between faces are barely tested. No measured case had a halogen, a precursor or a large ligand, or was on Mo or a silicide.", "In all 26 whole reactions that were checked against tabulated enthalpies (of metal halides, carbonyls and RuO₄), all four methods put the way from the gaseous precursor to the film too far uphill, by a mean 1.6 to 1.9 eV a molecule (47% to 57% of the mean size). Their spread doesn't show this error, and how it's shared among the steps is unknown.", "A random 162 steps were searched again on PET-MAD alone, about three times as hard and from another seed. In rev-vdW-DF2 its top was over 0.1 eV lower (about 14% of a typical barrier) in 24, and that much higher in 11. Only 10 of the lower ones were converged saddles that lead to the products, and those were at most 0.5 eV lower.", "As a test of the program alone, VASP made r²SCAN+rVV10 single points on the same structures for 1099 steps of smaller fragments without spin. Its barriers differed from our DFT code's by a mean 0.004 eV (0.6% of their mean size), and by at most 0.03."], "outcome": "The top is a saddle that was converged on DFT's forces, with a negative curvature along its mode. DFT relaxations from its two sides gave the structures before and after it. Those could stop at 0.05 eV/Å, so either may be a shelf and no true minimum.", "top_above_the_reactants_eV": {"rev-vdW-DF2": 0.73, "r²SCAN+rVV10": 0.83, "optB88-vdW": 0.76, "RPBE": 0.67, "range": "0.16 eV, 21% of their mean size (0.10 eV without RPBE)"}, "top_above_the_free_molecule_eV": {"rev-vdW-DF2": -2.32, "r²SCAN+rVV10": -2.36, "optB88-vdW": -2.29, "RPBE": -1.27, "range": "1.09 eV, 53% of their mean size (0.07 eV without RPBE)", "signs": "agree"}, "reaction_energy_eV": {"rev-vdW-DF2": 0.25, "r²SCAN+rVV10": 0.27, "optB88-vdW": 0.3, "RPBE": 0.16, "range": "0.14 eV, 57% of their mean size (0.05 eV without RPBE)", "signs": "agree"}, "rates": {"about": "By transition-state theory, at kT/h over the highest in free energy of the top and the two sides, with no tunnelling, diffusion or count of equivalent paths. Where two fragments meet, a constant is per site, and is to be multiplied by both coverages. The adsorbate's atoms vibrate harmonically on a rigid slab, with imaginary modes and those under 50 cm⁻¹ raised to that, which understates the entropy of what is loosely bound.", "°C": [200, 300, 400], "forward": {"rev-vdW-DF2_zero_point_change_to_the_top_eV": -0.03, "rev-vdW-DF2_prefactor_over_the_top_at_300_°C_per_s": "6.2e+12", "log10_rate_constant_per_s": {"rev-vdW-DF2": [5.3, 6.6, 7.6], "r²SCAN+rVV10": [4.2, 5.8, 6.8], "optB88-vdW": [5.0, 6.4, 7.4], "RPBE": [6.0, 7.2, 8.1], "range": [1.8, 1.4, 1.3], "range_without_RPBE": [1.1, 0.8, 0.8]}}, "backward": {"rev-vdW-DF2_zero_point_change_to_the_top_eV": -0.02, "rev-vdW-DF2_prefactor_over_the_top_at_300_°C_per_s": "4.7e+12", "log10_rate_constant_per_s": {"rev-vdW-DF2": [7.7, 8.6, 9.2], "r²SCAN+rVV10": [6.9, 7.9, 8.6], "optB88-vdW": [7.9, 8.8, 9.4], "RPBE": [7.3, 8.3, 9.0], "range": [1.0, 0.9, 0.8], "range_without_RPBE": [1.0, 0.9, 0.8]}}, "from_the_gas": {"about": "Of an ideal gas that is trapped at every collision, and then either leaves or takes this step, on 15 sites a nm².", "collisions_per_site_and_s_at_10_Pa": [4600.0, 4200.0, 3800.0], "log10_chance_per_collision": {"rev-vdW-DF2": [0.0, 0.0, 0.0], "r²SCAN+rVV10": [0.0, 0.0, 0.0], "optB88-vdW": [0.0, 0.0, 0.0], "RPBE": [0.0, 0.0, 0.0], "range": [0.0, 0.0, 0.0], "range_without_RPBE": [0.0, 0.0, 0.0]}}}, "in_rev-vdW-DF2": {"apart": {"Al(CH3O)I2*": "Al to 3 Al and 1 Zr; O to 1 Al; I to 1 Al (×2)", "AlI2*": "Al to 4 Al and 1 Zr; I to 1 Al (×2)", "CH3O*": "O to 2 Al"}, "along_the_path": {"before": {"eV_against_the_top_on_the_structures_mesh": -0.65, "parting_Al1–O6_Å": 1.86, "bonded": "Al to 3 Al and 1 Zr; O to 1 Al; I to 1 Al (×2)"}, "top": {"eV_against_the_top_on_the_structures_mesh": 0.0, "parting_Al1–O6_Å": 2.65, "bonded": "Al to 3 Al and 1 Zr; O to 1 Al; I to 1 Al (×2)"}, "after": {"eV_against_the_top_on_the_structures_mesh": -0.53, "parting_Al1–O6_Å": 3.78, "bonded": "Al to 4 Al and 1 Zr; O to 2 Al; I to 1 Al (×2)"}}, "at_the_top": {"bonds_to_the_slab_Å": {"Al1–Zr(s)": [2.73], "Al1–Al(s)": [2.77, 2.94, 3.02], "O6–Al(s)": [1.82], "I7–Al(s)": [2.93], "I8–Al(s)": [3.04]}, "own_bonds_Å": {"C2–H3": 1.1, "C2–H4": 1.1, "C2–H5": 1.1, "C2–O6": 1.44, "Al1–I7": 2.69, "Al1–I8": 2.62}, "bader_charge_e": -1.46, "bader_charges_e": {"Al1": 0.83, "C2": 0.46, "H3": 0.02, "H4": 0.0, "H5": 0.02, "O6": -1.38, "I7": -0.7, "I8": -0.7}, "work_function_eV": {"clean": 4.21, "with_it": 4.21}, "d_band_centre_of_the_bonded_atoms_when_clean_eV": 1.24, "largest_move_of_a_slab_atom_Å": 0.13, "wavenumbers_cm-1": "185i 24 32 34 57 67 79 93 96 133 175 206 270 326 426 987 1131 1142 1415 1435 1446 2901 2970 2999", "structure_Å": "Al1 0.00 0.00 1.25; C2 -3.34 0.40 2.70; H3 -2.81 1.26 3.14; H4 -4.36 0.72 2.41; H5 -3.42 -0.40 3.44; O6 -2.63 -0.10 1.55; I7 0.18 2.14 2.87; I8 0.46 -2.08 2.77; Zr(s) 0.17 0.25 -1.46; Al(s) -0.33 2.76 0.06; Al(s) -2.33 0.81 0.00; Al(s) 0.77 -2.41 -0.24"}}, "notes": ["No barrier was sought between the gas and its adsorbed state."], "run_times": ["a search for a fragment's poses with the learned potential PET-MAD (92 atoms): 917 s on 16 vCPUs (Intel Xeon).", "a search for a step's saddles with the learned potential PET-MAD (92 atoms): 838 s on 16 vCPUs (Intel Xeon).", "rev-vdW-DF2 search for a saddle and its ends in our DFT code, with the learned potential PET-MAD choosing the steps (92 atoms): 2,418 s on 16 vCPUs (Intel Xeon).", "rev-vdW-DF2 relaxation of a slab in our DFT code (84 atoms): 34 s on 16 vCPUs (Intel Xeon).", "rev-vdW-DF2 single point on a slab in our DFT code, with a search for lower electronic states, 3 runs (84 to 92 atoms): 63 to 272 s each on 16 vCPUs (AMD EPYC, Intel Xeon).", "r²SCAN+rVV10 single point on a slab in our DFT code, with a search for lower electronic states, 2 runs (84 to 92 atoms): 99 to 263 s each on 16 vCPUs (AMD EPYC, Intel Xeon).", "optB88-vdW single point on a slab in our DFT code, with a search for lower electronic states, 2 runs (84 to 92 atoms): 54 to 56 s each on 16 vCPUs (AMD EPYC, Intel Xeon).", "RPBE single point on a slab in our DFT code, with a search for lower electronic states, 2 runs (84 to 92 atoms): 31 to 58 s each on 16 vCPUs (AMD EPYC, Intel Xeon).", "searches for saddles and their ends with a learned potential, and not DFT (92 atoms): 16 s on one shared H100.", "rev-vdW-DF2 force constants of an adsorbate by finite differences in our DFT code, 2 runs (92 atoms): 365 to 447 s each on 16 vCPUs (AMD EPYC, Intel Xeon)."]}